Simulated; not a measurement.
{"material": "TiN on O-terminated diamond(110)", "family": "contacts to diamond", "design": {"semiconductor": "diamond", "face": "(110)", "contact": "TiN", "termination": "O"}, "name": "TiN on O-terminated diamond(110)", "semiconductor": "diamond", "semiconductor_face": "(110)", "contact": "TiN", "contact_structure": "rock salt", "contact_space_group": "Fm-3m", "spin": "none, so any magnetic order is left out", "terminating_element": "O", "segregated_element": null, "method": "Periodic cells of alternating semiconductor and contact, each with two interfaces and its own orientation of the contact, which takes the strain. The learned potential PET-MAD chose each cell's endings and arrangement. Our DFT code then relaxed all but the semiconductor's middle in r²SCAN (PAW, 480 eV). A barrier joins r²SCAN's Fermi level to the bulk's HSE06 band edges through the electrostatic potential in that middle, with spin–orbit coupling in the valence edge. It and the interface energy are means of the cell's two interfaces. The interface energy is against the bulk semiconductor and the strained contact, whose strain energy is the learned potential's, at the chemical potentials given, which are in the middle of any range that is left free, and against the pure element for any added atoms. That with no reservoir has each cell at the potentials that favour it least, of those that the two crystals allow. A relaxation has settled once its forces are under 0.12 eV/Å and the next step promises under 0.03 eV, or once they are under 0.35 eV/Å and two steps have gained under 0.03 eV.", "check_against_measurements": {"summary": "This method failed its comparison with measurements on such contacts. Against published hole barriers of 38 contacts on bare or terminated diamond, it was 0.62 eV off (root mean square), and 0.31 eV too high on average. The difference between two contacts or terminations was 0.66 eV off, which ties with the 0.67 eV of predicting none. Compounds and interface energies are unchecked. That comparison came before terminated faces were made to keep their order, and a rerun of most of those cases was no better. The calculated gap is 5.30 eV, against a measured 5.47 (as quoted by Baumann and Nemanich, Journal of Applied Physics 83, 2072, 1998). So these values are this method's, and aren't known to be a real contact's.", "properties": {}}, "notes": ["with one cell, the barrier is that of the arrangement found, and another search could give a different one", "the interface energy includes the added atoms' binding, against their own gas or crystal, so it can be negative", "every interface is clean and at 0 K; the search lets the outer 3 to 4 Å of each crystal mix, which for a reactive metal can take up most or all of the contact, as that may be only 11 Å thick", "the search is short and can miss the lowest arrangement, and the barriers have no image lowering or band bending", "the k-mesh is shifted to leave out the zone's centre, so states at a band's very edge aren't sampled; a negative barrier means that the Fermi level lies in the band, and its size is rough", "VASP supplied the band edges' small steps from the k-mesh to the true extrema, and the spin–orbit shift", "each face has one terminating atom for each of its outer atoms, and the search favoured arrangements that keep that layer on it under the contact"], "electron_barrier_eV": 3.36, "hole_barrier_eV": 1.94, "hse06_band_gap_eV": 5.3, "interface_energy_J_per_m2": -2.94, "interface_energy_with_no_reservoir_J_per_m2": -0.91, "values_are": "means over the cells", "cells_without_a_result": 0, "barrier_standard_error_eV": 0.52, "barrier_standard_error_is": "from the 0.52 eV by which such a contact's cells usually scatter", "chemical_potentials_against_the_elements_eV": {"C": 0.0, "Ti": -1.95, "N": -1.95}, "cells": [{"contact_face": "(111)", "contact_strains_percent": [2.0, -2.9], "area_angstrom2": 53.8, "formula": "C180N35O24Ti42", "electron_barrier_eV": 3.36, "hole_barrier_eV": 1.94, "interface_energy_J_per_m2": -2.94, "k_mesh": [6, 4, 1], "largest_force_eV_per_angstrom": 0.32, "relaxation_settled": true, "thickest_mixed_layer_angstrom": 0.0, "contact_atoms": 77, "contact_atoms_over_3.6_angstrom_from_the_semiconductors": 63, "structure_from_the_learned_potential": {"lattice_angstrom": [[-5.035, 0.0, 0.0], [-2.518, -10.682, 0.0], [0.637, -1.896, 35.197]], "species": ["Ti", "Ti", "Ti", "Ti", "Ti", "Ti", "Ti", "N", "N", "N", "N", "N", "N", "N", "Ti", "Ti", "Ti", "Ti", "Ti", "Ti", "Ti", "O", "O", "O", "O", "O", "O", "O", "O", "O", "O", "O", "O", "C", "C", "C", "C", "C", "C", "C", "C", "C", "C", "C", "C", "C", "C", "C", "C", "C", "C", "C", "C", "C", "C", "C", "C", "C", "C", "C", "C", "C", "C", "C", "C", "C", "C", "C", "C", "C", "C", "C", "C", "C", "C", "C", "C", "C", "C", "C", "C", "C", "C", "C", "C", "C", "C", "C", "C", "C", "C", "C", "C", "C", "C", "C", "C", "C", "C", "C", "C", "C", "C", "C", "C", "C", "C", "C", "C", "C", "C", "C", "C", "C", "C", "C", "C", "C", "C", "C", "C", "C", "C", "C", "C", "C", "C", "C", "C", "C", "C", "C", "C", "C", "C", "C", "C", "C", "C", "C", "C", "C", "C", "C", "C", "C", "C", "C", "C", "C", "C", "C", "C", "C", "C", "C", "C", "C", "C", "C", "C", "C", "C", "C", "C", "C", "C", "C", "C", "C", "C", "C", "C", "C", "C", "C", "C", "C", "C", "C", "C", "C", "C", "C", "C", "C", "C", "C", "C", "C", "C", "C", "C", "C", "C", "C", "C", "C", "C", "C", "C", "C", "C", "C", "C", "C", "C", "C", "C", "C", "C", "C", "C", "O", "O", "O", "O", "O", "O", "O", "O", "O", "O", "O", "O", "Ti", "Ti", "Ti", "Ti", "Ti", "Ti", "Ti", "N", "N", "N", "N", "N", "N", "N", "Ti", "Ti", "Ti", "Ti", "Ti", "Ti", "Ti", "N", "N", "N", "N", "N", "N", "N", "Ti", "Ti", "Ti", "Ti", "Ti", "Ti", "Ti", "N", "N", "N", "N", "N", "N", "N", "Ti", "Ti", "Ti", "Ti", "Ti", "Ti", "Ti", "N", "N", "N", "N", "N", "N", "N"], "cartesian_positions_angstrom": [[-3.421, -9.049, -14.613], [-5.942, -7.502, -14.576], [-5.938, -10.582, -14.552], [-3.414, -5.986, -14.534], [-0.901, -1.411, -14.509], [-5.932, -4.452, -14.494], [-3.415, -2.938, -14.483], [-6.754, -9.048, -13.435], [-4.21, -7.513, -13.351], [-1.74, -6.054, -13.298], [-4.231, -10.52, -13.291], [-4.268, -1.361, -13.266], [-4.26, -4.469, -13.216], [-1.742, -2.954, -13.199], [-5.061, -8.914, -12.196], [-2.541, -10.405, -12.099], [-5.091, -6.107, -12.09], [-2.545, -7.727, -12.099], [-2.558, -1.281, -12.055], [-2.541, -4.604, -12.026], [-5.058, -2.868, -11.994], [-3.648, -9.117, -10.951], [-6.424, -9.109, -10.917], [-1.265, -1.983, -10.835], [-3.756, -5.555, -10.839], [-3.781, -2.007, -10.811], [-6.331, -5.549, -10.803], [-5.026, -7.422, -10.694], [-2.52, -0.135, -10.511], [-5.048, -3.764, -10.461], [-2.507, -3.692, -10.434], [-5.022, -0.188, -10.389], [-2.517, -7.2, -10.358], [-6.311, -8.852, -9.479], [-3.756, -8.863, -9.477], [-5.03, -8.013, -9.468], [-1.262, -1.724, -9.429], [-3.763, -5.279, -9.432], [-1.265, -5.28, -9.417], [-3.768, -1.732, -9.418], [-2.516, -0.861, -9.368], [-5.033, -4.445, -9.336], [-2.513, -4.428, -9.325], [-2.518, -8.007, -9.321], [-5.032, -0.91, -9.312], [-6.296, -9.81, -8.216], [-3.776, -9.812, -8.212], [-6.293, -6.254, -8.206], [-5.032, -7.119, -8.213], [-3.772, -6.25, -8.206], [-1.267, -2.681, -8.193], [-3.777, -2.687, -8.185], [-5.038, -10.672, -8.155], [-5.042, -3.547, -8.136], [-5.035, -0.001, -8.133], [-2.513, -7.125, -8.12], [-2.519, -3.55, -8.128], [-6.294, -8.898, -6.935], [-3.774, -8.895, -6.936], [-5.031, -8.016, -6.943], [-3.783, -1.774, -6.918], [-1.264, -1.769, -6.921], [-1.253, -5.343, -6.925], [-2.528, -0.892, -6.907], [-3.785, -5.337, -6.918], [-5.039, -4.448, -6.901], [-2.519, -8.007, -6.89], [-5.038, -0.89, -6.9], [-2.516, -4.458, -6.9], [-5.04, -7.122, -5.67], [-3.775, -2.672, -5.66], [-3.782, -9.793, -5.668], [-1.261, -2.671, -5.658], [-6.296, -9.8, -5.663], [-2.518, 0.0, -5.656], [-6.298, -6.234, -5.66], [-0.006, 0.001, -5.654], [-3.782, -6.241, -5.662], [-5.033, -3.557, -5.648], [-2.523, -7.118, -5.644], [-2.52, -3.561, -5.644], [-5.036, -8.014, -4.403], [-3.774, -8.899, -4.406], [-3.778, -1.772, -4.404], [-1.262, -1.777, -4.397], [-6.292, -8.899, -4.406], [-3.782, -5.338, -4.404], [-2.516, -0.891, -4.399], [-1.266, -5.338, -4.397], [-5.044, -4.455, -4.394], [-2.516, -8.012, -4.397], [-2.522, -4.453, -4.397], [-5.04, -0.89, -4.397], [0.0, 0.0, -3.147], [-1.259, -2.67, -3.147], [-2.518, -7.121, -3.147], [-3.777, -9.792, -3.147], [-2.518, 0.0, -3.147], [-3.777, -2.67, -3.147], [-5.036, -7.121, -3.147], [-6.294, -9.792, -3.147], [-5.036, -3.561, -3.147], [-6.294, -6.231, -3.147], [-2.518, -3.561, -3.147], [-3.777, -6.231, -3.147], [-6.294, -8.902, -1.888], [-5.036, -0.89, -1.888], [-1.259, -5.341, -1.888], [-2.518, -8.011, -1.888], [-3.777, -8.902, -1.888], [-2.518, -0.89, -1.888], [-3.777, -5.341, -1.888], [-5.036, -8.011, -1.888], [-3.777, -1.78, -1.888], [-5.036, -4.451, -1.888], [-1.259, -1.78, -1.888], [-2.518, -4.451, -1.888], [-5.036, -7.121, -0.629], [-6.294, -9.792, -0.629], [-5.036, -3.561, -0.629], [-6.294, -6.231, -0.629], [-2.518, -7.121, -0.629], [-3.777, -9.792, -0.629], [-2.518, -3.561, -0.629], [-3.777, -6.231, -0.629], [-2.518, 0.0, -0.629], [-3.777, -2.67, -0.629], [0.0, 0.0, -0.629], [-1.259, -2.67, -0.629], [-3.777, -5.341, 0.629], [-5.036, -8.011, 0.629], [-3.777, -1.78, 0.629], [-5.036, -4.451, 0.629], [-6.294, -5.341, 0.629], [-2.518, -8.011, 0.629], [-1.259, -1.78, 0.629], [-2.518, -4.451, 0.629], [-3.777, -8.902, 0.629], [-2.518, -0.89, 0.629], [-6.294, -8.902, 0.629], [-5.036, -0.89, 0.629], [-2.518, -3.561, 1.888], [-3.777, -6.231, 1.888], [-2.518, 0.0, 1.888], [-3.777, -2.67, 1.888], [-5.036, -3.561, 1.888], [-6.294, -6.231, 1.888], [0.0, 0.0, 1.888], [-1.259, -2.67, 1.888], [-2.518, -7.121, 1.888], [-3.777, -9.792, 1.888], [-5.036, -7.121, 1.888], [-6.294, -9.792, 1.888], [-1.259, -1.78, 3.147], [-2.518, -4.451, 3.147], [-3.777, -8.902, 3.147], [-2.518, -0.89, 3.147], [-3.777, -1.78, 3.147], [-5.036, -4.451, 3.147], [-6.294, -8.902, 3.147], [-5.036, -0.89, 3.147], [-1.259, -5.341, 3.147], [-2.518, -8.011, 3.147], [-3.777, -5.341, 3.147], [-5.036, -8.011, 3.147], [-3.777, -9.784, 4.396], [-1.258, -2.663, 4.395], [-3.779, -2.666, 4.4], [-3.774, -6.224, 4.401], [-5.036, -3.562, 4.404], [-5.04, -10.676, 4.413], [-6.297, -6.226, 4.4], [-5.037, -7.118, 4.413], [-2.518, -3.556, 4.408], [-7.553, -10.682, 4.415], [-2.518, -7.118, 4.412], [-6.302, -9.787, 4.413], [-3.774, -8.905, 5.65], [-1.262, -1.776, 5.653], [-3.777, -5.343, 5.644], [-5.036, -4.46, 5.67], [-3.783, -1.781, 5.653], [-6.3, -5.346, 5.658], [-2.521, -4.458, 5.669], [-2.527, -0.89, 5.678], [-5.035, -8.021, 5.689], [-5.036, -0.891, 5.679], [-2.518, -8.016, 5.685], [-6.296, -8.903, 5.691], [-3.782, -9.792, 6.872], [-1.26, -2.684, 6.876], [-3.782, -6.234, 6.877], [-3.781, -2.682, 6.894], [-6.294, -6.247, 6.909], [-5.042, -3.544, 6.942], [-2.519, -3.542, 6.942], [-5.037, -7.103, 6.968], [-2.52, -7.098, 6.968], [-5.037, -10.655, 6.961], [-2.522, -10.656, 6.963], [-6.296, -9.798, 6.968], [-3.778, -5.326, 8.059], [-3.779, -8.905, 8.067], [-1.258, -1.809, 8.074], [-3.774, -1.793, 8.093], [-6.296, -5.375, 8.113], [-5.045, -4.504, 8.164], [-2.509, -0.961, 8.161], [-2.511, -4.511, 8.178], [-5.041, -0.96, 8.177], [-6.303, -8.896, 8.216], [-5.02, -8.064, 8.223], [-2.542, -8.054, 8.225], [-3.776, -9.716, 9.102], [-3.794, -6.057, 9.134], [-1.266, -2.546, 9.18], [-3.763, -2.475, 9.215], [-6.304, -6.101, 9.252], [-6.317, -9.496, 9.441], [-2.48, -0.69, 9.55], [-5.03, -4.229, 9.56], [-2.519, -4.253, 9.585], [-5.062, -0.69, 9.586], [-4.9, -7.81, 9.667], [-2.651, -7.801, 9.694], [-3.758, -3.366, 10.748], [-1.24, -1.643, 10.775], [-1.219, -4.959, 10.799], [-3.76, -9.199, 10.844], [-3.726, -0.137, 10.838], [-3.754, -6.51, 10.846], [-6.272, -8.009, 10.937], [-2.036, -3.289, 11.946], [-4.554, -1.773, 11.962], [-4.546, -4.88, 12.011], [-2.065, -6.403, 12.034], [-2.038, -0.188, 12.044], [-7.124, -9.411, 12.093], [-4.577, -7.874, 12.177], [-5.402, -3.302, 13.227], [-2.884, -1.788, 13.238], [-2.88, -4.829, 13.254], [-0.367, -0.255, 13.278], [-5.396, -6.34, 13.294], [-5.394, -9.42, 13.319], [-2.878, -7.875, 13.354], [-3.701, -3.304, 14.476], [-1.186, -1.79, 14.482], [-3.704, -0.268, 14.51], [-3.698, -6.339, 14.526], [-1.183, -4.818, 14.499], [-3.701, -9.418, 14.538], [-6.214, -7.876, 14.548], [-2.005, -6.338, 15.745], [-4.521, -4.818, 15.722], [-2.005, -3.304, 15.707], [-7.045, -9.416, 15.747], [-4.523, -7.874, 15.752], [-4.524, -1.792, 15.708], [-2.006, -0.27, 15.723], [-2.826, -4.824, 16.974], [-5.349, -3.313, 16.965], [-2.834, -1.795, 16.96], [-2.824, -7.87, 16.977], [-5.342, -6.342, 16.979], [-0.317, -0.267, 16.962], [-5.347, -9.409, 16.97], [-6.174, -7.864, 18.219], [-3.655, -6.343, 18.234], [-1.139, -4.832, 18.235], [-3.657, -0.261, 18.189], [-3.653, -9.4, 18.195], [-3.658, -3.318, 18.22], [-1.139, -1.798, 18.197], [-1.954, -6.346, 19.459], [-4.474, -4.833, 19.466], [-1.957, -3.319, 19.442], [-6.993, -9.401, 19.402], [-4.472, -7.868, 19.43], [-4.477, -1.799, 19.414], [-1.963, -0.261, 19.391]]}, "structure_relaxed_in_r2scan": {"lattice_angstrom": [[-5.035, 0.0, 0.0], [-2.518, -10.682, 0.0], [0.572, -1.877, 35.17]], "species": ["Ti", "Ti", "Ti", "Ti", "Ti", "Ti", "Ti", "N", "N", "N", "N", "N", "N", "N", "Ti", "Ti", "Ti", "Ti", "Ti", "Ti", "Ti", "O", "O", "O", "O", "O", "O", "O", "O", "O", "O", "O", "O", "C", "C", "C", "C", "C", "C", "C", "C", "C", "C", "C", "C", "C", "C", "C", "C", "C", "C", "C", "C", "C", "C", "C", "C", "C", "C", "C", "C", "C", "C", "C", "C", "C", "C", "C", "C", "C", "C", "C", "C", "C", "C", "C", "C", "C", "C", "C", "C", "C", "C", "C", "C", "C", "C", "C", "C", "C", "C", "C", "C", "C", "C", "C", "C", "C", "C", "C", "C", "C", "C", "C", "C", "C", "C", "C", "C", "C", "C", "C", "C", "C", "C", "C", "C", "C", "C", "C", "C", "C", "C", "C", "C", "C", "C", "C", "C", "C", "C", "C", "C", "C", "C", "C", "C", "C", "C", "C", "C", "C", "C", "C", "C", "C", "C", "C", "C", "C", "C", "C", "C", "C", "C", "C", "C", "C", "C", "C", "C", "C", "C", "C", "C", "C", "C", "C", "C", "C", "C", "C", "C", "C", "C", "C", "C", "C", "C", "C", "C", "C", "C", "C", "C", "C", "C", "C", "C", "C", "C", "C", "C", "C", "C", "C", "C", "C", "C", "C", "C", "C", "C", "C", "C", "C", "C", "C", "C", "C", "C", "C", "C", "O", "O", "O", "O", "O", "O", "O", "O", "O", "O", "O", "O", "Ti", "Ti", "Ti", "Ti", "Ti", "Ti", "Ti", "N", "N", "N", "N", "N", "N", "N", "Ti", "Ti", "Ti", "Ti", "Ti", "Ti", "Ti", "N", "N", "N", "N", "N", "N", "N", "Ti", "Ti", "Ti", "Ti", "Ti", "Ti", "Ti", "N", "N", "N", "N", "N", "N", "N", "Ti", "Ti", "Ti", "Ti", "Ti", "Ti", "Ti", "N", "N", "N", "N", "N", "N", "N"], "cartesian_positions_angstrom": [[-3.415, -9.059, -14.585], [-5.94, -7.504, -14.556], [-5.926, -10.573, -14.528], [-3.405, -5.984, -14.523], [-0.888, -1.422, -14.503], [-5.914, -4.466, -14.486], [-3.392, -2.939, -14.49], [-6.767, -9.062, -13.406], [-4.187, -7.512, -13.338], [-1.734, -6.034, -13.291], [-4.202, -10.538, -13.282], [-4.249, -1.384, -13.284], [-4.237, -4.464, -13.234], [-1.723, -2.946, -13.214], [-5.052, -8.928, -12.206], [-2.515, -10.48, -12.06], [-5.072, -6.069, -12.098], [-2.5, -7.679, -12.101], [-2.547, -1.29, -12.085], [-2.525, -4.549, -12.063], [-5.052, -2.885, -12.04], [-3.648, -9.101, -10.983], [-6.429, -9.096, -10.948], [-1.245, -1.944, -10.856], [-3.756, -5.531, -10.849], [-3.813, -1.965, -10.834], [-6.34, -5.531, -10.823], [-5.04, -7.41, -10.712], [-2.524, -0.125, -10.52], [-5.038, -3.726, -10.474], [-2.512, -3.66, -10.44], [-5.034, -0.088, -10.296], [-2.526, -7.197, -10.352], [-6.311, -8.864, -9.476], [-3.758, -8.864, -9.475], [-5.034, -8.015, -9.484], [-1.264, -1.717, -9.44], [-3.764, -5.278, -9.447], [-1.268, -5.27, -9.437], [-3.777, -1.728, -9.436], [-2.523, -0.856, -9.383], [-5.03, -4.432, -9.363], [-2.518, -4.418, -9.344], [-2.517, -8.022, -9.334], [-5.037, -0.901, -9.29], [-6.293, -9.808, -8.215], [-3.777, -9.808, -8.215], [-6.298, -6.249, -8.228], [-5.035, -7.111, -8.226], [-3.772, -6.251, -8.23], [-1.264, -2.683, -8.205], [-3.774, -2.681, -8.202], [-5.035, -10.668, -8.161], [-5.035, -3.547, -8.154], [-5.036, 0.0, -8.111], [-2.517, -7.127, -8.137], [-2.52, -3.548, -8.138], [-6.291, -8.893, -6.946], [-3.778, -8.894, -6.944], [-5.034, -8.008, -6.955], [-3.778, -1.777, -6.927], [-1.259, -1.773, -6.929], [-1.255, -5.342, -6.94], [-2.52, -0.889, -6.917], [-3.78, -5.343, -6.942], [-5.034, -4.449, -6.92], [-2.516, -8.009, -6.907], [-5.035, -0.882, -6.888], [-2.518, -4.455, -6.917], [-5.035, -7.124, -5.68], [-3.773, -2.676, -5.668], [-3.778, -9.793, -5.673], [-1.26, -2.676, -5.668], [-6.293, -9.791, -5.674], [-2.518, -0.001, -5.663], [-6.294, -6.236, -5.676], [0.0, -0.0, -5.649], [-3.778, -6.234, -5.677], [-5.034, -3.566, -5.661], [-2.52, -7.126, -5.657], [-2.517, -3.571, -5.661], [-5.036, -8.009, -4.411], [-3.778, -8.901, -4.41], [-3.776, -1.781, -4.407], [-1.258, -1.779, -4.408], [-6.292, -8.901, -4.411], [-3.777, -5.344, -4.409], [-2.517, -0.89, -4.405], [-1.259, -5.341, -4.409], [-5.034, -4.451, -4.404], [-2.517, -8.011, -4.401], [-2.519, -4.45, -4.404], [-5.035, -0.887, -4.398], [0.0, 0.0, -3.147], [-1.259, -2.67, -3.147], [-2.518, -7.121, -3.147], [-3.777, -9.792, -3.147], [-2.518, 0.0, -3.147], [-3.777, -2.67, -3.147], [-5.036, -7.121, -3.147], [-6.294, -9.792, -3.147], [-5.036, -3.561, -3.147], [-6.294, -6.231, -3.147], [-2.518, -3.561, -3.147], [-3.777, -6.231, -3.147], [-6.294, -8.902, -1.888], [-5.036, -0.89, -1.888], [-1.259, -5.341, -1.888], [-2.518, -8.011, -1.888], [-3.777, -8.902, -1.888], [-2.518, -0.89, -1.888], [-3.777, -5.341, -1.888], [-5.036, -8.011, -1.888], [-3.777, -1.78, -1.888], [-5.036, -4.451, -1.888], [-1.259, -1.78, -1.888], [-2.518, -4.451, -1.888], [-5.036, -7.121, -0.629], [-6.294, -9.792, -0.629], [-5.036, -3.561, -0.629], [-6.294, -6.231, -0.629], [-2.518, -7.121, -0.629], [-3.777, -9.792, -0.629], [-2.518, -3.561, -0.629], [-3.777, -6.231, -0.629], [-2.518, 0.0, -0.629], [-3.777, -2.67, -0.629], [0.0, 0.0, -0.629], [-1.259, -2.67, -0.629], [-3.777, -5.341, 0.629], [-5.036, -8.011, 0.629], [-3.777, -1.78, 0.629], [-5.036, -4.451, 0.629], [-6.294, -5.341, 0.629], [-2.518, -8.011, 0.629], [-1.259, -1.78, 0.629], [-2.518, -4.451, 0.629], [-3.777, -8.902, 0.629], [-2.518, -0.89, 0.629], [-6.294, -8.902, 0.629], [-5.036, -0.89, 0.629], [-2.518, -3.561, 1.888], [-3.777, -6.231, 1.888], [-2.518, 0.0, 1.888], [-3.777, -2.67, 1.888], [-5.036, -3.561, 1.888], [-6.294, -6.231, 1.888], [0.0, 0.0, 1.888], [-1.259, -2.67, 1.888], [-2.518, -7.121, 1.888], [-3.777, -9.792, 1.888], [-5.036, -7.121, 1.888], [-6.294, -9.792, 1.888], [-1.259, -1.78, 3.147], [-2.518, -4.451, 3.147], [-3.777, -8.902, 3.147], [-2.518, -0.89, 3.147], [-3.777, -1.78, 3.147], [-5.036, -4.451, 3.147], [-6.294, -8.902, 3.147], [-5.036, -0.89, 3.147], [-1.259, -5.341, 3.147], [-2.518, -8.011, 3.147], [-3.777, -5.341, 3.147], [-5.036, -8.011, 3.147], [-3.775, -9.789, 4.396], [-1.259, -2.661, 4.401], [-3.778, -2.665, 4.402], [-3.777, -6.229, 4.39], [-5.038, -3.557, 4.409], [-5.036, -10.676, 4.41], [-6.296, -6.228, 4.404], [-5.038, -7.12, 4.41], [-2.516, -3.555, 4.408], [-7.552, -10.678, 4.412], [-2.516, -7.12, 4.411], [-6.295, -9.789, 4.414], [-3.777, -8.904, 5.643], [-1.26, -1.773, 5.655], [-3.776, -5.346, 5.629], [-5.035, -4.456, 5.669], [-3.775, -1.778, 5.657], [-6.295, -5.342, 5.658], [-2.519, -4.454, 5.67], [-2.521, -0.884, 5.676], [-5.038, -8.016, 5.682], [-5.032, -0.886, 5.678], [-2.516, -8.018, 5.683], [-6.295, -8.902, 5.686], [-3.776, -9.785, 6.875], [-1.258, -2.679, 6.878], [-3.776, -6.229, 6.853], [-3.779, -2.68, 6.892], [-6.292, -6.243, 6.903], [-5.04, -3.545, 6.94], [-2.513, -3.544, 6.946], [-5.035, -7.102, 6.955], [-2.515, -7.1, 6.955], [-5.033, -10.661, 6.967], [-2.521, -10.66, 6.968], [-6.295, -9.797, 6.962], [-3.775, -5.331, 8.033], [-3.774, -8.889, 8.07], [-1.265, -1.808, 8.083], [-3.786, -1.796, 8.101], [-6.288, -5.373, 8.124], [-5.033, -4.502, 8.173], [-2.514, -0.954, 8.179], [-2.512, -4.512, 8.18], [-5.053, -0.949, 8.186], [-6.293, -8.896, 8.224], [-5.015, -8.046, 8.216], [-2.533, -8.046, 8.213], [-3.766, -9.713, 9.091], [-3.781, -6.147, 9.04], [-1.268, -2.567, 9.178], [-3.778, -2.498, 9.215], [-6.285, -6.105, 9.26], [-6.291, -9.503, 9.452], [-2.472, -0.698, 9.565], [-5.0, -4.268, 9.572], [-2.532, -4.286, 9.595], [-5.057, -0.702, 9.59], [-4.902, -7.816, 9.688], [-2.648, -7.813, 9.722], [-3.762, -3.348, 10.778], [-1.253, -1.683, 10.803], [-1.23, -4.943, 10.825], [-3.796, -9.237, 10.84], [-3.741, -0.164, 10.84], [-3.779, -6.438, 10.803], [-6.279, -7.989, 10.946], [-2.055, -3.288, 11.954], [-4.576, -1.77, 11.974], [-4.564, -4.85, 12.024], [-2.092, -6.378, 12.022], [-2.043, -0.2, 12.032], [-7.144, -9.404, 12.078], [-4.564, -7.854, 12.146], [-5.42, -3.295, 13.23], [-2.898, -1.768, 13.227], [-2.889, -4.812, 13.242], [-0.372, -0.251, 13.264], [-5.404, -6.343, 13.268], [-5.39, -9.412, 13.297], [-2.879, -7.857, 13.326], [-3.719, -3.292, 14.481], [-1.204, -1.777, 14.484], [-3.721, -0.246, 14.503], [-3.72, -6.331, 14.519], [-1.202, -4.819, 14.496], [-3.718, -9.404, 14.527], [-6.234, -7.867, 14.529], [-2.031, -6.331, 15.757], [-4.547, -4.811, 15.732], [-2.023, -3.289, 15.721], [-7.084, -9.395, 15.752], [-4.571, -7.864, 15.746], [-4.539, -1.764, 15.726], [-2.04, -0.257, 15.724], [-2.862, -4.812, 16.962], [-5.378, -3.299, 16.949], [-2.86, -1.78, 16.947], [-2.862, -7.86, 16.961], [-5.38, -6.332, 16.963], [-0.343, -0.251, 16.95], [-5.379, -9.397, 16.955], [-6.2, -7.855, 18.186], [-3.701, -6.347, 18.184], [-1.182, -4.823, 18.19], [-3.669, -0.247, 18.164], [-3.674, -9.399, 18.159], [-3.693, -3.301, 18.179], [-1.173, -1.78, 18.153], [-2.001, -6.334, 19.426], [-4.521, -4.82, 19.43], [-2.002, -3.292, 19.414], [-7.04, -9.389, 19.384], [-4.52, -7.865, 19.408], [-4.52, -1.78, 19.391], [-2.006, -0.244, 19.382]]}}], "notes_on_the_results": {"notes": ["the search could add or remove atoms at the chemical potentials given, as if from a reservoir, and the interface energy includes what that gained; had the two crystals been their only source, with pure elements left over, the same cells would give −0.91 J/m², or less if those elements reacted in turn"]}, "run_times": ["structure search with the learned potential PET-MAD, 7 runs (140 to 288 atoms): 970 to 2,094 s each on 16 vCPUs (AMD EPYC).", "r²SCAN relaxation in our DFT code (281 atoms): 1,164 s on 16 vCPUs (AMD EPYC).", "r²SCAN single point in our DFT code (281 atoms): 1,517 s on 16 vCPUs (AMD EPYC)."]}